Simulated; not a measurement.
{"formula": "Ba2LaFe2O7", "space_group": "I4/mmm", "property": "plasma frequency and Fermi velocity", "method": {"name": "r²SCAN+U (U = 2.5 eV on Fe)", "program": "The DFT code and BoltzTraP2 26.3.1", "known_error": "In our tests on 28 metals, its plasma frequencies missed the measured ones by 13% in the median and were mostly too high, most of all in the magnets Fe and FeSn, at 1.7 and 2.6 times the measured."}, "notes": ["BoltzTraP2 interpolated the bands from 302 irreducible k-points. The sums over the Fermi surface are at 300 K, without spin–orbit coupling. The plasma frequency is Drude's, unscreened. All electrons are taken to have one mean free path λ, which isn't calculated. Correlations that make electrons heavier are left out.", "These figures depend on the U, and this method can leave a real Mott insulator metallic.", "These are the figures of the magnetic order that is given, and can change much with that order.", "The remaining notes are on the crystal's structure and ground state.", "r²SCAN+U can choose the wrong magnetic order, or give one to a crystal that really has none."], "caution": "Some of these results are doubtful; see the notes after them.", "values": {"plasma_frequency_eV": 1.99, "rms_fermi_velocity_1e5_m_per_s": 5.37, "resistivity_times_mean_free_path_1e-16_ohm_m2": 67.4, "lowest_plasma_frequency_eV": 0.18, "highest_plasma_frequency_eV": 2.43, "resistivity_times_mean_free_path_along_best_axis_1e-16_ohm_m2": 45.1, "resistivity_times_mean_free_path_along_worst_axis_1e-16_ohm_m2": null, "spin_polarisation_of_current_percent": 100}, "structure": {"cell": {"a": 3.963, "c": 20.947}, "sites": [["Ba", "4e", 0, 0, 0.1818], ["La", "2a", 0, 0, 0], ["Fe", "4e", 0, 0, 0.4062], ["O", "2b", 0, 0, 0.5], ["O", "4e", 0, 0, 0.3131], ["O", "8g", 0, 0.5, 0.0862]], "relaxed_in": "r²SCAN+U (U = 2.5 eV on Fe)", "starting_structure": "a guess, made by putting other elements into another crystal's structure, and relaxing or resizing it with learned potentials"}, "ground_state": {"method": "r²SCAN+U", "program": "dft", "energy_above_hull_meV_per_atom": 10, "magnetic_order": "ferromagnetic", "kind_of_order_is_decided_in_this_method": false}, "notes_on_the_results": {"notes": ["The plasma frequency is 2.43 eV in the ab plane and 0.18 along c, with a root mean square of 1.99.", "The resistivity times λ is 45.1 × 10⁻¹⁶ Ω m² in the ab plane and 7800 along c, with a harmonic mean of 67.4. A product of over 999 isn't given as a value, since it is only rough, and the k-mesh's noise can make it far too low.", "The mean plasma frequency is 1.99 eV for the majority spin and 0.00 eV for the minority spin, which add in squares. In these sums the two spins have 0.07 and 0.00 states per eV and atom. With one relaxation time, the current's spin polarisation is 100%, in favour of the majority spin.", "A plasma frequency under 0.2 eV may be mostly the k-mesh's noise.", "The remaining notes are on the crystal's structure and ground state.", "The magnetic order is undecided, since the lowest states are too close to rank with confidence.", "The crystal comes out as a metal with its U, which suits insulators: a U favours moments, and an order of charges or orbitals that would open a gap can be missed."]}, "run_times": {"this_property": ["r²SCAN+U single point with band energies, 5 runs (12 atoms, 800 k-points, spin-polarised): from 18 s (bands at 65 k-points) to 39 s (bands at 320 k-points) on 16 vCPUs (AMD EPYC), summing to 2.3 min.", "BoltzTraP2, band interpolation and Boltzmann transport, 3 runs (12 atoms, 3 bands): from 4 s (65 irreducible k-points) to 5 s (302 irreducible k-points) on 4 vCPUs (AMD EPYC), summing to 13 s.", "Together these used 38 vCPU-minutes."]}}